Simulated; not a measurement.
{"formula": "KTiVBr6", "space_group": "C2/c", "property": "electric field gradients and quadrupole couplings", "method": {"name": "r²SCAN+U+rVV10 (U = 1.4 eV on Ti and 1 eV on V)", "program": "dft", "known_error": "In our tests on 74 crystals, none a known magnet or with a U, 83 quadrupole couplings lay typically 10% from the measured ones, but small ones can be far off, and in four salts with nearly degenerate d orbitals Fe's Mössbauer splittings were mostly 1.6 to 3 times too large."}, "notes": ["The gradients are for atoms at rest. Vzz is the tensor's principal value of largest size. A coupling is the size of eQVzz/h, for the isotope's tabulated quadrupole moment Q (Stone, IAEA, INDC(NDS)-0833, 2021). A site's number counts its element's sites in the structure's order.", "The gradients are those of the magnetic state, whose order, uneven filling of the orbitals or slight distortion can give a site a gradient or an asymmetry that the structure's symmetry forbids. Where it makes a site's atoms differ, the largest is given. An NQR line leaves out the hyperfine field of that order, which would split it.", "The remaining notes are on the crystal's structure and ground state.", "The crystal's structure is within 0.1 Å of space group P-31c.", "In our tests on five chlorides and bromides, the gap in r²SCAN with a U was up to 1.5 eV too narrow.", "r²SCAN+U+rVV10 can choose the wrong magnetic order, or give one to a crystal that really has none.", "With a U, an order of the d orbitals can distort a crystal far more than it really does."], "caution": "The crystal's structure or ground state is in some doubt; see the notes after the results.", "values": {"sites": {"K": {"Vzz_1e21_V_per_m2": -0.83, "asymmetry": 0.26, "isotope": "39K", "quadrupole_coupling_size_MHz": 1.22, "highest_NQR_line_MHz": 0.615}, "Ti": {"Vzz_1e21_V_per_m2": 8.69, "asymmetry": 0.23, "isotope": "49Ti", "quadrupole_coupling_size_MHz": 51.9, "highest_NQR_line_MHz": 11.1}, "V": {"Vzz_1e21_V_per_m2": 0.37, "asymmetry": 0.06, "isotope": "51V", "quadrupole_coupling_size_MHz": 0.46, "highest_NQR_line_MHz": 0.099}, "Br1": {"Vzz_1e21_V_per_m2": -16.2, "asymmetry": 0.56, "Vzz_axis": "at 90° to its shortest bond (to Ti)", "isotope": "79Br", "quadrupole_coupling_size_MHz": 121, "highest_NQR_line_MHz": 63.7}, "Br2": {"Vzz_1e21_V_per_m2": -13.8, "asymmetry": 0.74, "Vzz_axis": "at 89° to its shortest bond (to Ti)", "isotope": "79Br", "quadrupole_coupling_size_MHz": 103, "highest_NQR_line_MHz": 56.0}, "Br3": {"Vzz_1e21_V_per_m2": -15.6, "asymmetry": 0.52, "Vzz_axis": "at 88° to its shortest bond (to Ti)", "isotope": "79Br", "quadrupole_coupling_size_MHz": 117, "highest_NQR_line_MHz": 60.9}}}, "structure": {"cell": {"a": 6.782, "b": 11.735, "c": 14.052, "beta": 90.09}, "sites": [["K", "4a", 0, 0, 0], ["Ti", "4e", 0, 0.3335, 0.25], ["V", "4e", 0, 0.6689, 0.25], ["Br", "8f", 0.1325, 0.4988, 0.3558], ["Br", "8f", 0.1796, 0.186, 0.356], ["Br", "8f", 0.1876, 0.183, 0.8577]], "relaxed_in": "r²SCAN+U+rVV10 (U = 1.4 eV on Ti and 1 eV on V)", "starting_structure": "a calculated one from the Alexandria database"}, "ground_state": {"method": "r²SCAN+U+rVV10", "program": "dft", "energy_above_hull_meV_per_atom": 22, "magnetic_order": "ferromagnetic", "kind_of_order_is_decided_in_this_method": false}, "notes_on_the_results": {"notes": ["By Löwdin's projections, Br1's p orbital along the axis of Vzz holds 1.93 electrons, and the two across it 1.79 each on average; Br2's p orbital along the axis of Vzz holds 1.91 electrons, and the two across it 1.79 each on average; Br3's p orbital along the axis of Vzz holds 1.93 electrons, and the two across it 1.79 each on average. These counts move charge from anions to cations, so they compare only between sites with like neighbours, and to about 0.03 electron. In our tests an imbalance of under 0.2 electron followed the gradient poorly.", "The remaining notes are on the crystal's structure and ground state.", "The crystal's relaxation began in space group P-31c with 18 atoms in the primitive cell, and didn't keep that symmetry.", "The magnetic order is undecided, since the lowest states are too close to rank with confidence.", "The electrons with a U may settle in several states, and this is the lowest that a search found in this cell."]}, "run_times": {"this_property": ["r²SCAN+U+rVV10 single point with electric field gradients (18 atoms, 75 k-points, spin-polarised): 24 s on 16 vCPUs (AMD EPYC).", "r²SCAN+U+rVV10 single point (18 atoms, 75 k-points, spin-polarised): 54 s on 16 vCPUs (Intel Xeon).", "Together these used 21 vCPU-minutes."]}}